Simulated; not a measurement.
{"formula": "MgAg3Sn", "space_group": "Cmcm", "property": "Mössbauer parameters", "of": {"nucleus": "119Sn"}, "method": {"name": "r²SCAN", "program": "dft", "known_error": "In our tests its isomer shifts missed 27 measured ones by 0.12 mm/s on average, and its splittings were typically a quarter off, and too large for tin(II)."}, "notes": ["The parameters are for atoms at rest. Velocities are for the γ ray of 23.87 keV. The splitting has the sign of eQVzz, for the excited level's tabulated quadrupole moment Q of −132 mb (Stone, IAEA, INDC(NDS)-0833, 2021).", "The isomer shift is against CaSnO₃ or SnO₂, from the density at the nucleus by a straight line that is fitted to the measured shifts of 27 sites. How well it ranks similar crystals hasn't been tested.", "Spin–orbit coupling is left out, which can move the gradients at and beside Sn. In our tests it moved some heavy elements' by next to nothing, and Bi's in Bi₂Se₃ by over half.", "The remaining notes are on the crystal's structure and ground state.", "r²SCAN puts grey tin, the reference for Sn, about 0.1 eV per atom too far below white tin, the metal (against the real difference in Mehl et al., arXiv:2010.07168). So a metal's formation energy can be about 0.1 eV too high for each Sn atom, as our fit to measured intermetallics also finds, with a wide scatter. That changes its energy above the hull only where elemental Sn is a competing phase."], "values": {"sites": {"Sn": {"isomer_shift_mm_per_s": 2.03, "quadrupole_splitting_mm_per_s": -0.59, "Vzz_1e21_V_per_m2": 7.15, "asymmetry": 0.04, "Vzz_axis": "along b"}}}, "structure": {"cell": {"a": 4.283, "b": 20.369, "c": 4.336}, "sites": [["Mg", "4c", 0, 0.1468, 0.25], ["Ag", "4c", 0, 0.5492, 0.25], ["Ag", "4c", 0, 0.7498, 0.25], ["Ag", "4c", 0, 0.9534, 0.25], ["Sn", "4c", 0, 0.3498, 0.25]], "relaxed_in": "r²SCAN", "starting_structure": "a calculated one from the Alexandria database"}, "ground_state": {"method": "r²SCAN", "program": "dft", "energy_above_hull_meV_per_atom": 44, "magnetic_order": "none"}, "notes_on_the_results": {"notes": ["By Löwdin's projections, Sn's valence shell holds 1.71 s and 3.69 p electrons, of which the p orbital along the axis of Vzz holds 1.17 electrons, and the two across it 1.26 each on average. These counts move charge from anions to cations, so they compare only between sites with like neighbours, and to about 0.03 electron. In our tests an imbalance of under 0.2 electron followed the gradient poorly. In a few test crystals an s electron was worth about +3.6 mm/s of shift, and a p electron −0.4."]}, "run_times": {"this_property": ["r²SCAN single point with electric field gradients, 2 runs (10 atoms): 20 s (1,200 k-points) and 28 s (2,160 k-points) on 16 vCPUs (AMD EPYC).", "r²SCAN single point (10 atoms, 480 k-points): 38 s on 4 vCPUs (AMD EPYC).", "Together these used 15 vCPU-minutes."]}}